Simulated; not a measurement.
{"formula": "BiCuOSe", "space_group": "P4/nmm", "property": "sound speeds, the Debye temperature, and rough estimates of the thermal conductivity", "method": {"name": "Christoffel's equation for sound, starting from the crystal as relaxed in r²SCAN", "program": "VASP 6.6.1", "run_in": "r²SCAN", "by_quantity": ["Debye temperature, longitudinal speed of sound, transverse speed of sound: r²SCAN, from the elastic constants"], "in_general": "The elastic constants, from strained cells in the ground state's own method, give the speeds and the Debye temperature. Cahill's model gives the conductivity of a glass, and Slack's formula a rough one for the crystal, with no scattering calculated and the anharmonicity guessed from Poisson's ratio. In our test on 51 measured crystals, with r²SCAN's elastic constants, Slack's was typically off by a factor of 2.6, either way. The ground state's own program gives the stresses. Our own scripts fit the elastic constants to them, and apply the published formulas."}, "structure": {"origin_choice": 2, "cell": {"a": 3.918, "c": 9.03}, "sites": [["Bi", "2c", 0.25, 0.25, 0.361], ["Cu", "2a", 0.75, 0.25, 0], ["O", "2b", 0.75, 0.25, 0.5], ["Se", "2c", 0.25, 0.25, 0.8279]], "relaxed_in": "r²SCAN", "starting_structure": "a calculated one from the Materials Project"}, "values": {"longitudinal_sound_speed_of_a_polycrystal_in_km/s": 3.84, "shear_sound_speed_of_a_polycrystal_in_km/s": 1.93, "Debye_mean_of_the_sound_speeds_in_km/s": 2.14, "highest_sound_speed_in_any_direction_in_km/s": 4.19, "lowest_sound_speed_in_any_direction_in_km/s": 1.69, "acoustic_impedance_of_a_polycrystal_in_MRayl": 33.8, "Debye_temperature_from_the_elastic_constants_in_K": 246, "least_lattice_thermal_conductivity_at_300_K_by_Cahill's_model_in_W/(m_K)": 0.61, "lattice_thermal_conductivity_at_300_K_by_Slack's_formula_in_W/(m_K)": 2.3}, "notes_on_the_results": {"notes": ["Sound, from the elastic constants by VASP's r²SCAN: in a polycrystal 3.84 km/s lengthwise and 1.93 in shear, from a bulk modulus of 86.4 GPa, a shear modulus of 32.8 GPa and a density of 8.80 g/cm³. Its acoustic impedance is 33.8 MRayl.", "The three waves' speeds in km/s are 4.19, 2.23 and 1.69 along a; 3.48, 1.69 and 1.69 along c. Over all directions they range from 1.69 to 4.19.", "Debye temperature: 246 K, from a mean speed of 2.14 km/s, which is over the single crystal's directions and weights the slowest waves most.", "Cahill's model gives 0.61 W/(m K) at 300 K for the conductivity that its lattice would have as a glass, which is roughly the least that it could have.", "Slack's formula gives 2.3 W/(m K) at 300 K, for 8 atoms in the primitive cell and a Grüneisen parameter of 1.99, which is only guessed from Poisson's ratio, 0.33. No scattering of phonons was calculated."]}, "run_times": {"this_calculation": ["The learned potential PET-OMat, finite-difference Hessian to precondition DFT's relaxation, 5 runs (8 atoms): 9 to 10 s each on 4 vCPUs (Intel Xeon), summing to 47 s.", "VASP, r²SCAN relaxation in a fixed cell for the elastic constants, 5 runs (8 atoms, 384 k-points): from 2.3 min (2 steps) to 13 min (4 steps) on 16 vCPUs, summing to 31 min.", "Together these used 8.4 vCPU-hours."]}}